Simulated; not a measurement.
{"formula": "SrCa6Sn3N2", "space_group": "Cmmm", "property": "band gap", "method": {"name": "HSE06, without phonons or spin–orbit coupling, but for the values that name the coupling", "program": "dft", "known_error": "In our tests HSE06 closed several narrow gaps, of up to 0.3 eV, and an optical one of 0.75 eV. A zero can also be false where the real crystal has a lower symmetry."}, "notes": ["The calculation keeps the crystal's symmetry, so it could miss a gap that needs orbitals or charges to order, or atoms to pair."], "values": {"band_gap_eV": 0.0, "band_gap_with_spin_orbit_eV": 0.0}, "structure": {"cell": {"a": 4.864, "b": 24.632, "c": 4.958}, "sites": [["Sr", "2a", 0, 0, 0], ["Ca", "4i", 0, 0.1993, 0], ["Ca", "4i", 0, 0.3991, 0], ["Ca", "4j", 0, 0.0974, 0.5], ["Sn", "2c", 0.5, 0, 0.5], ["Sn", "4j", 0, 0.2901, 0.5], ["N", "4i", 0, 0.1078, 0]], "relaxed_in": "r²SCAN", "starting_structure": "a calculated one from the Open Quantum Materials Database"}, "ground_state": {"method": "r²SCAN", "program": "dft", "energy_above_hull_meV_per_atom": 13, "band_gap_eV": 0.0, "band_gap_with_spin_orbit_eV": 0.0, "magnetic_order": "none"}, "notes_on_the_results": {"notes": ["The valence and conduction bands overlap, by at least 0.58 eV.", "When HSE06 is made self-consistent with spin–orbit coupling, any gap is still under 0.05 eV."]}, "run_times": {"this_property": ["HSE06 single point with band energies (12 atoms, 72 k-points, bands at 8 k-points): 36 s on 16 vCPUs (AMD EPYC).", "HSE06+SOC single point with band energies (12 atoms, 72 k-points, bands at 2 k-points): 2.5 min on 32 vCPUs (AMD EPYC).", "Together these used 89 vCPU-minutes."]}}